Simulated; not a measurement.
{"formula": "Li5SbO5", "space_group": "C2/m", "property": "spin–orbit splittings at the band edges", "method": {"name": "r²SCAN with spin–orbit coupling", "program": "dft", "known_error": "In our tests on 11 semiconductors with no atom heavier than tellurium, r²SCAN's split-off energies were typically 5% under the measured ones (in Carrier and Wei, arXiv:cond-mat/0403409), while its gaps are usually too narrow, and its spin splittings have had only one test against measurement (Sakano et al., arXiv:1205.3005)."}, "notes": ["The bands, and so the gap, were made self-consistent with spin–orbit coupling, with no atom moved.", "The crystal has an inversion, which with time reversal keeps every level twofold, so no band's spins are split.", "Coordinates of k are in the reciprocal axes of the conventional cell.", "The remaining notes are on the crystal's structure and ground state.", "The gap in r²SCAN is typically 20 to 30% too narrow, by our tests."], "structure": {"cell": {"a": 9.676, "b": 4.006, "c": 5.794, "beta": 108.88}, "sites": [["Li", "2a", 0, 0, 0], ["Li", "4i", 0.2867, 0, 0.1555], ["Li", "4i", 0.3108, 0, 0.6401], ["Sb", "2c", 0, 0, 0.5], ["O", "2d", 0, 0.5, 0.5], ["O", "4i", 0.1446, 0, 0.3264], ["O", "4i", 0.1571, 0, 0.8174]], "relaxed_in": "r²SCAN", "starting_structure": "a measured one from the Crystallography Open Database"}, "values": {"r²SCAN_gap_without_the_coupling_eV": 3.91, "r²SCAN_gap_with_the_coupling_eV": 3.91, "valence_top_at": "zone-boundary point k = (1, 0, 0)", "conduction_bottom_at": "Γ", "valence_spin_splitting_meV": 0, "valence_spin_splitting_coefficient_α_eV_Å": 0, "conduction_spin_splitting_meV": 0, "conduction_spin_splitting_coefficient_α_eV_Å": 0}, "ground_state": {"method": "r²SCAN", "program": "dft", "energy_above_hull_meV_per_atom": 0, "magnetic_order": "none"}, "notes_on_the_results": {"notes": ["Without the coupling, neither edge is a threefold level that lies clear of the other bands, so no split-off energy is given."]}, "run_times": {"this_property": ["r²SCAN+SOC single point with band energies (11 atoms, 100 k-points, with a search for the band edges over many further k-points): 8 s on 16 vCPUs (AMD EPYC)."]}}